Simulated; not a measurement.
{"formula": "Rb6I2Cl3", "space_group": "C2/m", "property": "relaxed structure and formation energy", "method": {"name": "r²SCAN+rVV10", "program": "dft"}, "notes": ["The values with spin–orbit coupling rest on a further run, with no atom moved and the spins started along c. All the others leave it out.", "A label such as Rb1 counts that element's sites, in the structure's order.", "The formation energy is relative to bcc Rb, solid I₂ and Cl₂ molecules.", "Our list of phases has no other structure of this formula, so none was compared.", "Its gap is called direct or indirect in the zone of the magnetic cell, which is twice as large as the crystal's primitive cell and folds its bands.", "r²SCAN+rVV10 can choose the wrong magnetic order, or give one to a crystal that really has none."], "values": {"formation_energy_eV_per_atom": -1.821, "energy_above_hull_meV_per_atom": 46, "cohesive_energy_eV_per_atom": 2.9, "band_gap_eV": 0.53, "gap_is_direct": false, "least_direct_gap_eV": 0.75, "density_g_per_cm3": 2.96, "volume_Å3_per_atom": 44.5, "magnetic_order": "antiferromagnetic", "kind_of_order_is_decided_in_this_method": true, "net_moment_μB_per_formula_unit": 0.0, "formation_energy_with_spin_orbit_eV_per_atom": -1.816, "band_gap_with_spin_orbit_eV": 0.53, "dimensions_of_bonding": 3, "is_polar": false, "nearest_neighbours_Å": {"Rb–Cl": 3.3, "Rb–I": 3.59}, "neighbours": {"Rb1": "3 Cl (2 at 3.33 and 1 at 3.39 Å) and 2 I at 3.59 Å [RbCl₃I₂ square pyramid]", "Rb2": "3 Cl (2 at 3.30 and 1 at 3.35 Å) and 2 I at 3.60 Å [RbCl₃I₂ square pyramid]", "I": "6 Rb (2 at 3.59 and 4 at 3.60 Å)", "Cl1": "6 Rb (4 at 3.30 and 2 at 3.39 Å)", "Cl2": "6 Rb (2 at 3.30, 2 at 3.33 and 2 at 3.35 Å)"}, "lowest_mixture_of_other_formulas": [{"formula": "RbCl", "space_group": "Pm-3m", "share_of_atoms": 0.545, "formation_energy_eV_per_atom": -2.282, "structure_is_from": "the Materials Project"}, {"formula": "RbI", "space_group": "Fm-3m", "share_of_atoms": 0.364, "formation_energy_eV_per_atom": -1.71, "structure_is_from": "the Materials Project"}, {"formula": "Rb", "share_of_atoms": 0.091}], "energy_above_that_mixture_meV_per_atom": 46}, "structure": {"cell": {"a": 8.416, "b": 14.568, "c": 8.465, "beta": 109.37}, "sites": [["Rb", "4i", 0.2678, 0, 0.2757], ["Rb", "8j", 0.2458, 0.1623, 0.7241], ["I", "4g", 0, 0.1664, 0], ["Cl", "2c", 0, 0, 0.5], ["Cl", "4h", 0, 0.3301, 0.5]], "relaxed_in": "r²SCAN+rVV10", "before_relaxation": {"source": "a calculated one from the Alexandria database", "space_group": "C2/m", "cell": {"a": 8.588, "b": 14.875, "c": 8.758, "beta": 109.1}, "sites": [["Rb", "4i", 0.2632, 0, 0.2762], ["Rb", "8j", 0.2435, 0.1644, 0.7237], ["I", "4g", 0, 0.1666, 0], ["Cl", "2c", 0, 0, 0.5], ["Cl", "4h", 0, 0.3326, 0.5]]}}, "notes_on_the_results": {"notes": ["DFT reaches this structure both by itself and after a learned potential has taken the relaxation's first steps. No distortion of lower symmetry was looked for, except any that an order of spins or orbitals brings, so the crystal may be unstable against one.", "The hull is built from a list of measured and predicted phases of these elements, in the same method. Most of those were relaxed by a learned potential and then loosely by DFT, which in a few left the potential's cell as it was. Unlike the crystal, the competing phases and elements weren't searched for opposed orders of spins that no one atom holds, which could lower some of them.", "The RbCl in the mixture lies 5 meV per atom below its usual form, which is in space group Fm-3m (COD 9009736).", "Each spin is spread over several atoms or lies between them. The spin density's absolute value adds up to 0.91 μB per formula unit, and the moments within atomic spheres, without their signs, to 0.08. The state that counts as parallel spins has a net moment of 0.99 μB per formula unit."], "on_the_method": {"known_error": "On compounds with a large volume per atom in our tests, it missed measured formation enthalpies by 0.06 eV per atom and volumes by 1.7% on average. Its competing phases and elements may have used any of our builds. Put on one zero, their energies agreed within 0.13 meV per atom in nine of ten, but about one magnetic run in fifty ended in another state."}}, "run_times": {"relaxation_and_ground_state": ["The learned potential PET-MAD, first guess at the structure, which DFT may not use (11 atoms): 17 s on 4 vCPUs (AMD EPYC).", "r²SCAN+rVV10 single point, 3 runs (11 atoms): from 14 s (63 k-points, light settings) to 32 s (3×3×3 k-mesh, spin-polarised) on 4 vCPUs (Intel Xeon), summing to 65 s.", "r²SCAN+rVV10 single point, 8 runs (spin-polarised, light settings): from 9 s (11 atoms, 4×4×4 k-mesh) to 33 s (22 atoms, 32 k-points) on 16 vCPUs (Intel Xeon), summing to 2.6 min.", "r²SCAN+rVV10 relaxation, 6 runs (11 atoms): from 19 s (40 k-points, spin-polarised, 4 steps) to 35 s (84 k-points, spin-polarised, 6 steps) on 16 vCPUs (Intel Xeon), summing to 2.5 min.", "r²SCAN+rVV10 single point, 16 runs (spin-polarised, light settings): from 18 s (11 atoms, 32 k-points) to 87 s (22 atoms, 24 k-points) on 4 vCPUs (Intel Xeon), summing to 11 min.", "r²SCAN+rVV10 single point, 6 runs (22 atoms, 96 k-points, spin-polarised): 29 to 86 s each on 16 vCPUs (Intel Xeon), summing to 6.0 min.", "r²SCAN+rVV10 relaxation (22 atoms, 96 k-points, spin-polarised, 2 steps): 35 s on 16 vCPUs (Intel Xeon).", "r²SCAN+rVV10 single point with band energies, 2 runs (22 atoms, 96 k-points, spin-polarised): 65 s (bands at 80 k-points) and 2.3 min (bands at 64 k-points) on 16 vCPUs (Intel Xeon).", "r²SCAN+rVV10 single point with band energies (22 atoms, 12 k-points, bands at 11 k-points, spin-polarised): 52 s on 4 vCPUs (Intel Xeon).", "r²SCAN+rVV10+SOC single point with band energies (22 atoms, 12 k-points, bands at 11 k-points): 7.5 min on 16 vCPUs (Intel Xeon).", "Together these used 6.9 vCPU-hours."]}}